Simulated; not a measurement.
{"fragment": "CHCCCHO", "formula": "C4H2O", "face": "Ir(100)", "about": "Part of a network of reactions for the thermal atomic layer deposition of Ir on itself. The slab was cut from the crystal at rev-vdW-DF2's lattice (a = 3.859 Å), and is 7.7 Å thick, with its lowest 60% of atoms held. In rev-vdW-DF2 its surface energy is 22% above that of the lowest face that was tried, (111). In rev-vdW-DF2's tests of this slab with Cl, CO and an adatom, a finer k-mesh than the energies' moved an energy of adsorption by up to 0.009 eV (0.5%), a wider cell (where the site was the same) by 0.02 eV (0.9%), and more held layers by 0.06 eV (3.3%), where the percentages are of those energies' mean size. This face is as it was cut. A real clean Ir(100) takes on a denser, nearly hexagonal top layer, which many adsorbates undo, and which wasn't calculated.", "method": "Plane-wave PAW DFT. rev-vdW-DF2 made the structures and vibrations, from starts that learned potentials proposed, and r²SCAN+rVV10, optB88-vdW and RPBE are single points on those structures. optB88-vdW is close kin to rev-vdW-DF2, so their agreement shows little, and RPBE has no dispersion, so it binds large fragments too weakly. A star marks what is adsorbed. Each fragment is alone in its cell on a clean face, where a film that grows is crowded and rough. Energies are electronic, with no zero-point energy unless they say so. The slab is Ir80, with its lowest 48 atoms held, in a cell of 1.19 nm² by 25 Å, with a dipole correction. Its k-mesh is 2×2 shifted for structures and 3×3 shifted for energies, which are extrapolated from a Gaussian smearing of 0.2 eV. Each energy had a search for lower electronic states. rev-vdW-DF2's also tested for a magnet, and the other methods have spin only where it found one. Free molecules and solids were relaxed in rev-vdW-DF2 too, in cells and meshes of their own, and each method has one cutoff for them and the slab. Atoms count as bonded within 1.22 times the sum of their covalent radii plus 0.1 Å, and hollows of different stacking aren't told apart. Wavenumbers are with the slab held still, so by the reduced mass the stretch of a bond to one of its atoms is too low, by up to about half where that atom is much the lighter.", "search": "The learned potential PET-MAD relaxed 112 starts, which were made by docking it at random sites. It then tried 96 changes to the lowest. Another learned potential relaxed 144 more starts. DFT relaxed 5 of the proposed structures.", "known_errors": ["Against 9 binding energies of H, O and small molecules on Ru, Rh and Ir, derived from measurements, the mean absolute error was 0.33 eV (29% of the mean size) in rev-vdW-DF2, 0.49 (43%) in r²SCAN+rVV10, 0.33 (29%) in optB88-vdW and 0.29 (25%) in RPBE. In rev-vdW-DF2, all of them were too strong. RPBE's error is mostly that of NH₃ and two alkanes, which it binds too weakly or not at all. In rev-vdW-DF2, 7 differences between them of over 0.2 eV (0.61 on average) were 25% off, and 100% had the right sign. So rev-vdW-DF2 missed our pass mark (0.2 eV and 25%, with differences under 50% off and 85% right in sign). Trends between faces are barely tested. No measured case had a halogen, a precursor or a large ligand, or was on Mo or a compound.", "A random 75 early fragments were searched again, about three times as hard and from another seed. In rev-vdW-DF2 that found a state over 0.1 eV lower (3% of a mean formation energy) in 6 of them, by at most 0.8 eV. The larger ones among them had had about 50 to 65 starts on PET-MAD, where later ones have 112."], "first_starts_that_became_something_else_on_PET-MAD": {"CCCCHO* + H*": 2, "CHCCCO* + H*": 1, "cyclo[C(CH)CCHO]*": 1, "CCHCCHO*": 1, "others": 2}, "formation_energy_eV": {"reaction": "4 CH4(g) + H2O(g) → CHCCCHO* + 8 H2(g)", "rev-vdW-DF2": 4.41, "r²SCAN+rVV10": 4.69, "optB88-vdW": 4.51, "RPBE": 6.22, "range": "1.81 eV, 37% of their mean size (0.28 eV without RPBE)", "signs": "agree"}, "in_rev-vdW-DF2": {"bonded": "C to 2 Ir (×3); O to 2 Ir", "bonds_to_the_slab_Å": {"C1–Ir(s)": [2.09, 2.1], "C3–Ir(s)": [2.13, 2.33], "C4–Ir(s)": [2.03, 2.24], "O7–Ir(s)": [2.16, 2.21]}, "own_bonds_Å": {"C1–H2": 1.09, "C1–C3": 1.4, "C3–C4": 1.37, "C4–C5": 1.42, "C5–H6": 1.1, "C5–O7": 1.34}, "bader_charge_e": -0.79, "bader_charges_e": {"C1": -0.17, "H2": 0.1, "C3": -0.25, "C4": -0.17, "C5": 0.58, "H6": 0.11, "O7": -1.0}, "work_function_eV": {"clean": 5.81, "with_it": 5.14}, "d_band_centre_of_the_bonded_atoms_when_clean_eV": -2.02, "largest_move_of_a_slab_atom_Å": 0.16, "wavenumbers_cm-1": "145 212 241 271 340 383 390 423 487 545 581 729 793 874 1030 1108 1195 1318 1597 3045 3050", "poses_and_their_eV_above_it_on_the_structures_mesh": [["C to 2 Ir (×3); O to 2 Ir", 0.0], ["C to 2 Ir (×3); O to 1 Ir", 0.05], ["C to 2 Ir (×3); C to 1 Ir; O to 2 Ir", 0.09]], "structure_Å": "C1 0.00 0.00 1.58; H2 -0.54 0.05 2.53; C3 1.40 -0.08 1.49; C4 2.72 0.21 1.67; C5 3.89 -0.51 2.03; H6 3.89 -1.28 2.82; O7 5.09 -0.04 1.68; Ir(s) -0.40 -1.38 0.06; Ir(s) -0.37 1.40 0.06; Ir(s) 2.39 -1.39 0.15; Ir(s) 2.44 1.47 0.11; Ir(s) 5.19 -1.47 0.06; Ir(s) 5.17 1.46 0.06"}, "run_times": ["a search for a fragment's poses with the learned potential PET-MAD (87 atoms): 1,340 s on 16 vCPUs (Intel Xeon).", "relaxations with a learned potential, and not DFT (87 atoms): 9 s on one shared H100.", "rev-vdW-DF2 relaxation of a slab, 6 runs (80 to 87 atoms): 58 to 238 s each on 16 vCPUs (AMD EPYC, Intel Xeon).", "rev-vdW-DF2 single point on a slab, with a search for lower electronic states, 4 runs (80 to 87 atoms): 29 to 823 s each on 16 vCPUs (AMD EPYC, Intel Xeon).", "r²SCAN+rVV10 single point on a slab, with a search for lower electronic states, 2 runs (80 to 87 atoms): 193 to 315 s each on 16 vCPUs (AMD EPYC, Intel Xeon).", "optB88-vdW single point on a slab, with a search for lower electronic states, 2 runs (80 to 87 atoms): 49 to 294 s each on 16 vCPUs (AMD EPYC, Intel Xeon).", "RPBE single point on a slab, with a search for lower electronic states, 2 runs (80 to 87 atoms): 56 to 84 s each on 16 vCPUs (AMD EPYC, Intel Xeon).", "rev-vdW-DF2 force constants of an adsorbate by finite differences in the DFT code, 2 runs (87 atoms): 984 to 1,966 s each on 16 vCPUs (Intel Xeon)."]}